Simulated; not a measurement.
{"material": "amorphous Hf₂Nb₂O₉ on 4H-SiC", "family": "amorphous insulators on GaN and silicon carbide", "design": {"channel": "4H-SiC", "host": "Hf", "guest": "Nb", "share": 0.5, "nitrogen": 0}, "what": "one periodic stack of amorphous Hf₂Nb₂O₉ and 4H-SiC(0001), with two interfaces", "formula": "Hf14Nb14C120H24O75Si120", "method": "Quenched from the melt with the learned potential PET-MAD, and partly relaxed in r²SCAN with the channel's inner planes held. The barriers use this stack's line-up, HSE06 edges for the channel, and dielectric-dependent PBE0 edges for the vibrating glass. The channel is two mirrored halves, whose backs are capped with hydrogen and face each other across a gap.", "check_against_measurements": {"summary": "Barriers for holes were compared with 18 photoemission values from three groups, mostly of simple oxides on GaN. A change of insulator within one group's values was 0.63 eV off, against 1.03 eV for predicting no change, but among the metal oxides alone it was hardly better than predicting no change. Barriers for electrons failed the same check (1.6 eV off, no better than no change), and oxynitrides, the interface's own dipole and the other properties are unchecked.", "properties": {"barrier for holes": {"bar": "missed, with an error in a change of 0.63 eV, where 0.5 was allowed and predicting no change gives 1.03", "least_change_taken_as_resolved": "0.65 eV"}}, "failed": {"barrier for electrons": "an error in a change of 1.63 eV, against a bar of 0.50 and 1.60 for predicting no change"}}, "known_limit": "Against 12 measured cases on GaN and SiC, ten of this method's conduction edges were within about 0.8 eV, as often high as low. MgO's was about 3 eV too low, and that of an oxide of Al and Ti 1.5 eV too high. So a change in the barrier for electrons between insulators was no better than predicting none.", "caveats": ["By our own rule, a cell is partly crystallised if its cations' strongest Bragg peak is over half a perfect crystal's. Glassy ones have 0.15 to 0.4 of it, and some lie between.", "The hybrid's gaps of these glasses can miss those of real films by about 2 eV either way. Silica's is 9.9 eV against a measured 8.9 (Afanas'ev and Stesmans, 2000), and MgO's barriers on GaN are 2.3 eV for holes and 0.1 for electrons, against a measured 1.2 and 2.8 (Supardan and colleagues, 2019)."], "against_photoemission": "This very pair wasn't compared. In the check's Al₂Hf₂O₇ on 4H-SiC, the insulator's conduction edge over the channel's valence edge is 0.24 eV below one group's measured value, and the barrier for holes is 1.01 eV above one group's measured value. In the check's HfO₂ on 4H-SiC, the insulator's conduction edge over the channel's valence edge is 0.23 eV above one group's measured value, and the barrier for holes is 0.57 eV above one group's measured value. This design may miss by another amount.", "quench_ps": 13.8, "partly_crystallised": false, "strongest_bragg_peak_of_the_cations": 0.353, "barriers_ev": {"electrons": 0.346, "holes": 2.007}, "r2scan_gap_at_one_k_point_ev": 2.02, "largest_force_left_ev_angstrom": 0.106, "structure_from_learned_potential": {"lattice_angstrom": [[9.228, 5.328, 0.0], [-9.228, 5.328, 0.0], [0.0, 0.0, 48.957]], "sites_fractional": [["Si", 0.0048, 0.501, 0.5607], ["Si", 0.1676, 0.8344, 0.5607], ["Si", 0.9981, 0.0021, 0.5596], ["Si", 0.1638, 0.3312, 0.5611], ["Si", 0.3328, 0.6642, 0.5583], ["Si", 0.3326, 0.1708, 0.5593], ["Si", 0.4982, 0.5002, 0.5603], ["Si", 0.665, 0.8349, 0.5602], ["Si", 0.5014, 0.0056, 0.5605], ["Si", 0.6688, 0.3395, 0.5572], ["Si", 0.8356, 0.6766, 0.5628], ["Si", 0.8289, 0.1687, 0.5583], ["C", 0.1671, 0.6679, 0.547], ["C", 0.3331, 0.0021, 0.548], ["C", 0.1653, 0.1679, 0.547], ["C", 0.3312, 0.4968, 0.5468], ["C", 0.4991, 0.8364, 0.5476], ["C", 0.5, 0.3364, 0.5464], ["C", 0.6664, 0.6677, 0.5479], ["C", 0.8306, 0.0011, 0.5468], ["C", 0.664, 0.1693, 0.5457], ["C", 0.839, 0.5083, 0.5486], ["C", 0.0016, 0.8358, 0.5477], ["C", 0.9999, 0.3341, 0.5469], ["Si", 0.1662, 0.6666, 0.5084], ["Si", 0.3331, 0.0001, 0.5088], ["Si", 0.1662, 0.167, 0.5085], ["Si", 0.3327, 0.4988, 0.5084], ["Si", 0.5001, 0.8342, 0.5086], ["Si", 0.4997, 0.334, 0.5081], ["Si", 0.6669, 0.6667, 0.509], ["Si", 0.8327, 0.9999, 0.5084], ["Si", 0.6658, 0.1666, 0.5078], ["Si", 0.8351, 0.5026, 0.509], ["Si", 0.0001, 0.8333, 0.5089], ["Si", 0.0005, 0.3338, 0.5085], ["C", 0.1667, 0.5, 0.4956], ["C", 0.3333, 0.8333, 0.4956], ["C", 0.1667, 1.0, 0.4956], ["C", 0.3333, 0.3333, 0.4956], ["C", 0.5, 0.6667, 0.4956], ["C", 0.5, 0.1667, 0.4956], ["C", 0.6667, 0.5, 0.4956], ["C", 0.8333, 0.8333, 0.4956], ["C", 0.6667, 1.0, 0.4956], ["C", 0.8333, 0.3333, 0.4956], ["C", 0.0, 0.6667, 0.4956], ["C", 0.0, 0.1667, 0.4956], ["Si", 0.1667, 0.5, 0.4569], ["Si", 0.3333, 0.8333, 0.4569], ["Si", 0.1667, 1.0, 0.4569], ["Si", 0.3333, 0.3333, 0.4569], ["Si", 0.5, 0.6667, 0.4569], ["Si", 0.5, 0.1667, 0.4569], ["Si", 0.6667, 0.5, 0.4569], ["Si", 0.8333, 0.8333, 0.4569], ["Si", 0.6667, 1.0, 0.4569], ["Si", 0.8333, 0.3333, 0.4569], ["Si", 0.0, 0.6667, 0.4569], ["Si", 0.0, 0.1667, 0.4569], ["C", 0.1667, 0.6667, 0.444], ["C", 0.3333, 0.0, 0.444], ["C", 0.1667, 0.1667, 0.444], ["C", 0.3333, 0.5, 0.444], ["C", 0.5, 0.8333, 0.444], ["C", 0.5, 0.3333, 0.444], ["C", 0.6667, 0.6667, 0.444], ["C", 0.8333, 0.0, 0.444], ["C", 0.6667, 0.1667, 0.444], ["C", 0.8333, 0.5, 0.444], ["C", 0.0, 0.8333, 0.444], ["C", 0.0, 0.3333, 0.444], ["Si", 0.1667, 0.6667, 0.4055], ["Si", 0.3333, 0.0, 0.4055], ["Si", 0.1667, 0.1667, 0.4055], ["Si", 0.3333, 0.5, 0.4055], ["Si", 0.5, 0.8333, 0.4055], ["Si", 0.5, 0.3333, 0.4055], ["Si", 0.6667, 0.6667, 0.4055], ["Si", 0.8333, 0.0, 0.4055], ["Si", 0.6667, 0.1667, 0.4055], ["Si", 0.8333, 0.5, 0.4055], ["Si", 0.0, 0.8333, 0.4055], ["Si", 0.0, 0.3333, 0.4055], ["C", 1.0, 0.5, 0.3927], ["C", 0.1667, 0.8333, 0.3927], ["C", 0.0, 0.0, 0.3927], ["C", 0.1667, 0.3333, 0.3927], ["C", 0.3333, 0.6667, 0.3927], ["C", 0.3333, 0.1667, 0.3927], ["C", 0.5, 0.5, 0.3927], ["C", 0.6667, 0.8333, 0.3927], ["C", 0.5, 1.0, 0.3927], ["C", 0.6667, 0.3333, 0.3927], ["C", 0.8333, 0.6667, 0.3927], ["C", 0.8333, 0.1667, 0.3927], ["Si", 1.0, 0.5, 0.354], ["Si", 0.1667, 0.8333, 0.354], ["Si", 0.0, 0.0, 0.354], ["Si", 0.1667, 0.3333, 0.354], ["Si", 0.3333, 0.6667, 0.354], ["Si", 0.3333, 0.1667, 0.354], ["Si", 0.5, 0.5, 0.354], ["Si", 0.6667, 0.8333, 0.354], ["Si", 0.5, 1.0, 0.354], ["Si", 0.6667, 0.3333, 0.354], ["Si", 0.8333, 0.6667, 0.354], ["Si", 0.8333, 0.1667, 0.354], ["C", 0.1667, 0.6667, 0.3412], ["C", 0.3333, 0.0, 0.3412], ["C", 0.1667, 0.1667, 0.3412], ["C", 0.3333, 0.5, 0.3412], ["C", 0.5, 0.8333, 0.3412], ["C", 0.5, 0.3333, 0.3412], ["C", 0.6667, 0.6667, 0.3412], ["C", 0.8333, 0.0, 0.3412], ["C", 0.6667, 0.1667, 0.3412], ["C", 0.8333, 0.5, 0.3412], ["C", 0.0, 0.8333, 0.3412], ["C", 0.0, 0.3333, 0.3412], ["H", 0.1667, 0.6667, 0.3193], ["H", 0.3333, 0.0, 0.3193], ["H", 0.1667, 0.1667, 0.3193], ["H", 0.3333, 0.5, 0.3193], ["H", 0.5, 0.8333, 0.3193], ["H", 0.5, 0.3333, 0.3193], ["H", 0.6667, 0.6667, 0.3193], ["H", 0.8333, 0.0, 0.3193], ["H", 0.6667, 0.1667, 0.3193], ["H", 0.8333, 0.5, 0.3193], ["H", 0.0, 0.8333, 0.3193], ["H", 0.0, 0.3333, 0.3193], ["Si", 0.9985, 0.5004, 0.9999], ["Si", 0.1692, 0.8342, 0.9993], ["Si", 0.0011, 0.0035, 0.9999], ["Si", 0.1678, 0.3336, 0.0002], ["Si", 0.3316, 0.6664, 0.9993], ["Si", 0.3315, 0.167, 0.0], ["Si", 0.5024, 0.5045, 0.9994], ["Si", 0.6687, 0.8351, 0.9997], ["Si", 0.5022, 0.002, 0.0004], ["Si", 0.6683, 0.3341, 0.0005], ["Si", 0.8327, 0.668, 0.0004], ["Si", 0.8316, 0.1646, 0.0005], ["C", 0.1654, 0.6666, 0.0127], ["C", 0.3336, 0.001, 0.0127], ["C", 0.167, 0.1677, 0.0133], ["C", 0.3343, 0.501, 0.0122], ["C", 0.5004, 0.8332, 0.0121], ["C", 0.4999, 0.3349, 0.0117], ["C", 0.6673, 0.6686, 0.0131], ["C", 0.834, 0.9997, 0.0132], ["C", 0.6672, 0.1678, 0.0134], ["C", 0.8339, 0.5019, 0.013], ["C", 0.0016, 0.8351, 0.0116], ["C", 0.0002, 0.3342, 0.0121], ["Si", 0.1664, 0.6667, 0.0512], ["Si", 0.3332, 0.0, 0.0513], ["Si", 0.1667, 0.1668, 0.0516], ["Si", 0.3337, 0.5002, 0.0511], ["Si", 0.5001, 0.8332, 0.0511], ["Si", 0.4998, 0.3336, 0.051], ["Si", 0.6666, 0.6671, 0.0515], ["Si", 0.8333, 0.9997, 0.0515], ["Si", 0.6667, 0.1668, 0.0517], ["Si", 0.8336, 0.5005, 0.0515], ["Si", 0.0004, 0.8337, 0.051], ["Si", 0.0001, 0.3337, 0.0512], ["C", 0.1667, 0.5, 0.0642], ["C", 0.3333, 0.8333, 0.0642], ["C", 0.1667, 1.0, 0.0642], ["C", 0.3333, 0.3333, 0.0642], ["C", 0.5, 0.6667, 0.0642], ["C", 0.5, 0.1667, 0.0642], ["C", 0.6667, 0.5, 0.0642], ["C", 0.8333, 0.8333, 0.0642], ["C", 0.6667, 1.0, 0.0642], ["C", 0.8333, 0.3333, 0.0642], ["C", 0.0, 0.6667, 0.0642], ["C", 0.0, 0.1667, 0.0642], ["Si", 0.1667, 0.5, 0.1029], ["Si", 0.3333, 0.8333, 0.1029], ["Si", 0.1667, 1.0, 0.1029], ["Si", 0.3333, 0.3333, 0.1029], ["Si", 0.5, 0.6667, 0.1029], ["Si", 0.5, 0.1667, 0.1029], ["Si", 0.6667, 0.5, 0.1029], ["Si", 0.8333, 0.8333, 0.1029], ["Si", 0.6667, 1.0, 0.1029], ["Si", 0.8333, 0.3333, 0.1029], ["Si", 0.0, 0.6667, 0.1029], ["Si", 0.0, 0.1667, 0.1029], ["C", 0.1667, 0.6667, 0.1157], ["C", 0.3333, 0.0, 0.1157], ["C", 0.1667, 0.1667, 0.1157], ["C", 0.3333, 0.5, 0.1157], ["C", 0.5, 0.8333, 0.1157], ["C", 0.5, 0.3333, 0.1157], ["C", 0.6667, 0.6667, 0.1157], ["C", 0.8333, 0.0, 0.1157], ["C", 0.6667, 0.1667, 0.1157], ["C", 0.8333, 0.5, 0.1157], ["C", 0.0, 0.8333, 0.1157], ["C", 0.0, 0.3333, 0.1157], ["Si", 0.1667, 0.6667, 0.1543], ["Si", 0.3333, 0.0, 0.1543], ["Si", 0.1667, 0.1667, 0.1543], ["Si", 0.3333, 0.5, 0.1543], ["Si", 0.5, 0.8333, 0.1543], ["Si", 0.5, 0.3333, 0.1543], ["Si", 0.6667, 0.6667, 0.1543], ["Si", 0.8333, 0.0, 0.1543], ["Si", 0.6667, 0.1667, 0.1543], ["Si", 0.8333, 0.5, 0.1543], ["Si", 0.0, 0.8333, 0.1543], ["Si", 0.0, 0.3333, 0.1543], ["C", 1.0, 0.5, 0.167], ["C", 0.1667, 0.8333, 0.167], ["C", 0.0, 0.0, 0.167], ["C", 0.1667, 0.3333, 0.167], ["C", 0.3333, 0.6667, 0.167], ["C", 0.3333, 0.1667, 0.167], ["C", 0.5, 0.5, 0.167], ["C", 0.6667, 0.8333, 0.167], ["C", 0.5, 1.0, 0.167], ["C", 0.6667, 0.3333, 0.167], ["C", 0.8333, 0.6667, 0.167], ["C", 0.8333, 0.1667, 0.167], ["Si", 1.0, 0.5, 0.2057], ["Si", 0.1667, 0.8333, 0.2057], ["Si", 0.0, 0.0, 0.2057], ["Si", 0.1667, 0.3333, 0.2057], ["Si", 0.3333, 0.6667, 0.2057], ["Si", 0.3333, 0.1667, 0.2057], ["Si", 0.5, 0.5, 0.2057], ["Si", 0.6667, 0.8333, 0.2057], ["Si", 0.5, 1.0, 0.2057], ["Si", 0.6667, 0.3333, 0.2057], ["Si", 0.8333, 0.6667, 0.2057], ["Si", 0.8333, 0.1667, 0.2057], ["C", 0.1667, 0.6667, 0.2186], ["C", 0.3333, 0.0, 0.2186], ["C", 0.1667, 0.1667, 0.2186], ["C", 0.3333, 0.5, 0.2186], ["C", 0.5, 0.8333, 0.2186], ["C", 0.5, 0.3333, 0.2186], ["C", 0.6667, 0.6667, 0.2186], ["C", 0.8333, 0.0, 0.2186], ["C", 0.6667, 0.1667, 0.2186], ["C", 0.8333, 0.5, 0.2186], ["C", 0.0, 0.8333, 0.2186], ["C", 0.0, 0.3333, 0.2186], ["H", 0.1667, 0.6667, 0.2405], ["H", 0.3333, 0.0, 0.2405], ["H", 0.1667, 0.1667, 0.2405], ["H", 0.3333, 0.5, 0.2405], ["H", 0.5, 0.8333, 0.2405], ["H", 0.5, 0.3333, 0.2405], ["H", 0.6667, 0.6667, 0.2405], ["H", 0.8333, 0.0, 0.2405], ["H", 0.6667, 0.1667, 0.2405], ["H", 0.8333, 0.5, 0.2405], ["H", 0.0, 0.8333, 0.2405], ["H", 0.0, 0.3333, 0.2405], ["O", 0.2796, 0.3188, 0.9126], ["O", 0.8992, 0.9434, 0.8092], ["Hf", 0.9567, 0.6204, 0.8748], ["Nb", 0.8557, 0.8643, 0.6212], ["O", 0.525, 0.6149, 0.9075], ["Hf", 0.2749, 0.3056, 0.7879], ["O", 0.169, 0.3201, 0.9665], ["O", 0.1328, 0.1028, 0.8591], ["O", 0.4861, 0.7983, 0.8659], ["O", 0.7017, 0.5055, 0.9217], ["O", 0.3567, 0.1739, 0.7825], ["O", 0.7992, 0.1257, 0.8171], ["O", 0.6186, 0.7851, 0.8014], ["O", 0.8143, 0.1811, 0.5912], ["Nb", 0.8847, 0.4831, 0.7751], ["O", 0.8208, 0.149, 0.9678], ["O", 0.6586, 0.8272, 0.5936], ["O", 0.6725, 0.3467, 0.591], ["O", 0.674, 0.3586, 0.7615], ["O", 0.9636, 0.289, 0.8556], ["O", 0.7887, 0.435, 0.8661], ["Hf", 0.3635, 0.0184, 0.9419], ["O", 0.1268, 0.2826, 0.8147], ["Hf", 0.9895, 0.2231, 0.7375], ["Hf", 0.7804, 0.0103, 0.9376], ["O", 0.3037, 0.8411, 0.9175], ["O", 0.8571, 0.0472, 0.756], ["O", 0.2078, 0.0533, 0.9198], ["Hf", 0.7255, 0.9861, 0.7874], ["O", 0.438, 0.478, 0.8024], ["Nb", 0.1449, 0.1767, 0.9405], ["O", 0.3172, 0.1572, 0.9662], ["O", 0.405, 0.4791, 0.6416], ["O", 0.5023, 0.0089, 0.9673], ["O", 0.8416, 0.7074, 0.5962], ["Nb", 0.5464, 0.2026, 0.7823], ["Nb", 0.8052, 0.7391, 0.8192], ["O", 0.9371, 0.4418, 0.8119], ["O", 0.6804, 0.8368, 0.9659], ["O", 0.8019, 0.2694, 0.9209], ["Nb", 0.3691, 0.3086, 0.6247], ["O", 0.6164, 0.1048, 0.8617], ["Hf", 0.1755, 0.6646, 0.9394], ["Hf", 0.7743, 0.2805, 0.8424], ["O", 0.0666, 0.6094, 0.6439], ["O", 0.0101, 0.6413, 0.7607], ["Nb", 0.0339, 0.1272, 0.662], ["O", 0.5772, 0.0457, 0.7763], ["Hf", 0.976, 0.3026, 0.6183], ["O", 0.0799, 0.317, 0.6526], ["O", 0.9831, 0.5845, 0.9168], ["O", 0.0064, 0.8225, 0.8898], ["Nb", 0.8187, 0.4211, 0.9371], ["Nb", 0.1678, 0.9898, 0.8822], ["Hf", 0.4597, 0.6391, 0.8252], ["O", 0.2268, 0.1812, 0.6486], ["Nb", 0.1948, 0.6885, 0.6186], ["O", 0.6821, 0.7574, 0.6407], ["Hf", 0.4929, 0.6686, 0.6208], ["O", 0.9373, 0.7311, 0.8414], ["O", 0.8199, 0.6642, 0.9666], ["O", 0.7843, 0.2687, 0.638], ["O", 0.3369, 0.1894, 0.5924], ["O", 0.2802, 0.622, 0.8117], ["O", 0.1738, 0.8221, 0.5944], ["O", 0.9822, 0.1295, 0.9209], ["O", 0.15, 0.32, 0.5949], ["O", 0.9817, 0.9186, 0.6506], ["Hf", 0.6661, 0.8076, 0.8818], ["O", 0.6841, 0.3402, 0.9673], ["O", 0.776, 0.8201, 0.9196], ["O", 0.4937, 0.1101, 0.9106], ["O", 0.3084, 0.9573, 0.8666], ["O", 0.1808, 0.2992, 0.7532], ["O", 0.3134, 0.6576, 0.9664], ["O", 0.3084, 0.4875, 0.8574], ["O", 0.0074, 0.0206, 0.9663], ["O", 0.0281, 0.4979, 0.5947], ["O", 0.1829, 0.8344, 0.9654], ["O", 0.517, 0.031, 0.5944], ["Nb", 0.483, 0.9725, 0.8843], ["Nb", 0.6258, 0.2046, 0.6167], ["O", 0.3692, 0.7452, 0.6379], ["O", 0.8889, 0.0771, 0.6342], ["O", 0.6272, 0.9472, 0.9086], ["Nb", 0.3329, 0.4925, 0.8957], ["Hf", 0.1199, 0.4736, 0.8332], ["Hf", 0.9645, 0.1117, 0.8389], ["O", 0.8311, 0.9676, 0.8654], ["O", 0.2168, 0.5433, 0.9129], ["O", 0.6506, 0.6746, 0.8482], ["O", 0.6202, 0.2678, 0.8159], ["Nb", 0.6749, 0.642, 0.9403], ["O", 0.1139, 0.6036, 0.8609], ["O", 0.9931, 0.5043, 0.9657], ["O", 0.4854, 0.4949, 0.594], ["O", 0.5104, 0.26, 0.6373], ["O", 0.3314, 0.6513, 0.5916], ["O", 0.5205, 0.5259, 0.9658], ["O", 0.9248, 0.3522, 0.7531], ["O", 0.9833, 0.996, 0.5924], ["O", 0.9952, 0.1449, 0.6988], ["O", 0.7888, 0.6075, 0.7942]]}, "structure_after_r2scan": {"lattice_angstrom": [[9.228, 5.328, 0.0], [-9.228, 5.328, 0.0], [0.0, 0.0, 48.957]], "sites_fractional": [["Si", 0.0041, 0.5029, 0.5588], ["Si", 0.1684, 0.8334, 0.5607], ["Si", 0.9966, 0.9996, 0.5607], ["Si", 0.1618, 0.3316, 0.561], ["Si", 0.3318, 0.663, 0.5574], ["Si", 0.3311, 0.1696, 0.5595], ["Si", 0.4986, 0.4997, 0.5598], ["Si", 0.6646, 0.8321, 0.5606], ["Si", 0.5027, 0.0052, 0.5605], ["Si", 0.668, 0.3378, 0.5575], ["Si", 0.8347, 0.6716, 0.5612], ["Si", 0.8317, 0.1716, 0.5594], ["C", 0.1683, 0.6692, 0.5461], ["C", 0.3338, 0.002, 0.5482], ["C", 0.1634, 0.1665, 0.5475], ["C", 0.3311, 0.4964, 0.5466], ["C", 0.4994, 0.8353, 0.5478], ["C", 0.4994, 0.3347, 0.5466], ["C", 0.6665, 0.667, 0.5473], ["C", 0.8303, 0.0014, 0.5478], ["C", 0.6656, 0.1691, 0.5461], ["C", 0.8363, 0.5053, 0.5475], ["C", 0.0022, 0.8351, 0.5478], ["C", 0.9995, 0.3345, 0.5464], ["Si", 0.1667, 0.6672, 0.508], ["Si", 0.3332, 0.0001, 0.5089], ["Si", 0.1656, 0.1665, 0.5087], ["Si", 0.3325, 0.4985, 0.5083], ["Si", 0.5003, 0.8341, 0.5086], ["Si", 0.4996, 0.3336, 0.5082], ["Si", 0.6668, 0.6667, 0.5087], ["Si", 0.8327, 0.0001, 0.5089], ["Si", 0.6663, 0.1666, 0.508], ["Si", 0.8342, 0.5015, 0.5085], ["Si", 0.0005, 0.8336, 0.5089], ["Si", 0.0001, 0.3333, 0.5083], ["C", 0.1667, 0.5, 0.4956], ["C", 0.3333, 0.8333, 0.4956], ["C", 0.1667, 1.0, 0.4956], ["C", 0.3333, 0.3333, 0.4956], ["C", 0.5, 0.6667, 0.4956], ["C", 0.5, 0.1667, 0.4956], ["C", 0.6667, 0.5, 0.4956], ["C", 0.8333, 0.8333, 0.4956], ["C", 0.6667, 1.0, 0.4956], ["C", 0.8333, 0.3333, 0.4956], ["C", 0.0, 0.6667, 0.4956], ["C", 0.0, 0.1667, 0.4956], ["Si", 0.1667, 0.5, 0.4569], ["Si", 0.3333, 0.8333, 0.4569], ["Si", 0.1667, 1.0, 0.4569], ["Si", 0.3333, 0.3333, 0.4569], ["Si", 0.5, 0.6667, 0.4569], ["Si", 0.5, 0.1667, 0.4569], ["Si", 0.6667, 0.5, 0.4569], ["Si", 0.8333, 0.8333, 0.4569], ["Si", 0.6667, 1.0, 0.4569], ["Si", 0.8333, 0.3333, 0.4569], ["Si", 0.0, 0.6667, 0.4569], ["Si", 0.0, 0.1667, 0.4569], ["C", 0.1667, 0.6667, 0.444], ["C", 0.3333, 0.0, 0.444], ["C", 0.1667, 0.1667, 0.444], ["C", 0.3333, 0.5, 0.444], ["C", 0.5, 0.8333, 0.444], ["C", 0.5, 0.3333, 0.444], ["C", 0.6667, 0.6667, 0.444], ["C", 0.8333, 0.0, 0.444], ["C", 0.6667, 0.1667, 0.444], ["C", 0.8333, 0.5, 0.444], ["C", 0.0, 0.8333, 0.444], ["C", 0.0, 0.3333, 0.444], ["Si", 0.1667, 0.6667, 0.4055], ["Si", 0.3333, 0.0, 0.4055], ["Si", 0.1667, 0.1667, 0.4055], ["Si", 0.3333, 0.5, 0.4055], ["Si", 0.5, 0.8333, 0.4055], ["Si", 0.5, 0.3333, 0.4055], ["Si", 0.6667, 0.6667, 0.4055], ["Si", 0.8333, 0.0, 0.4055], ["Si", 0.6667, 0.1667, 0.4055], ["Si", 0.8333, 0.5, 0.4055], ["Si", 0.0, 0.8333, 0.4055], ["Si", 0.0, 0.3333, 0.4055], ["C", 1.0, 0.5, 0.3927], ["C", 0.1667, 0.8333, 0.3927], ["C", 0.0, 0.0, 0.3927], ["C", 0.1667, 0.3333, 0.3927], ["C", 0.3333, 0.6667, 0.3927], ["C", 0.3333, 0.1667, 0.3927], ["C", 0.5, 0.5, 0.3927], ["C", 0.6667, 0.8333, 0.3927], ["C", 0.5, 1.0, 0.3927], ["C", 0.6667, 0.3333, 0.3927], ["C", 0.8333, 0.6667, 0.3927], ["C", 0.8333, 0.1667, 0.3927], ["Si", 1.0, 0.5, 0.354], ["Si", 0.1667, 0.8333, 0.354], ["Si", 0.0, 0.0, 0.354], ["Si", 0.1667, 0.3333, 0.354], ["Si", 0.3333, 0.6667, 0.354], ["Si", 0.3333, 0.1667, 0.354], ["Si", 0.5, 0.5, 0.354], ["Si", 0.6667, 0.8333, 0.354], ["Si", 0.5, 1.0, 0.354], ["Si", 0.6667, 0.3333, 0.354], ["Si", 0.8333, 0.6667, 0.354], ["Si", 0.8333, 0.1667, 0.354], ["C", 0.1667, 0.6667, 0.3412], ["C", 0.3333, 0.0, 0.3412], ["C", 0.1667, 0.1667, 0.3412], ["C", 0.3333, 0.5, 0.3412], ["C", 0.5, 0.8333, 0.3412], ["C", 0.5, 0.3333, 0.3412], ["C", 0.6667, 0.6667, 0.3412], ["C", 0.8333, 0.0, 0.3412], ["C", 0.6667, 0.1667, 0.3412], ["C", 0.8333, 0.5, 0.3412], ["C", 0.0, 0.8333, 0.3412], ["C", 0.0, 0.3333, 0.3412], ["H", 0.1667, 0.6667, 0.3193], ["H", 0.3333, 0.0, 0.3193], ["H", 0.1667, 0.1667, 0.3193], ["H", 0.3333, 0.5, 0.3193], ["H", 0.5, 0.8333, 0.3193], ["H", 0.5, 0.3333, 0.3193], ["H", 0.6667, 0.6667, 0.3193], ["H", 0.8333, 0.0, 0.3193], ["H", 0.6667, 0.1667, 0.3193], ["H", 0.8333, 0.5, 0.3193], ["H", 0.0, 0.8333, 0.3193], ["H", 0.0, 0.3333, 0.3193], ["Si", 0.9981, 0.4971, 0.0003], ["Si", 0.1683, 0.8311, 0.9995], ["Si", 0.9994, 0.0008, 0.9993], ["Si", 0.1675, 0.331, 1.0], ["Si", 0.3313, 0.6635, 0.9994], ["Si", 0.3303, 0.1644, 0.0], ["Si", 0.5023, 0.5012, 0.9996], ["Si", 0.668, 0.8308, 0.9999], ["Si", 0.5017, 0.9993, 0.0007], ["Si", 0.668, 0.3305, 0.0007], ["Si", 0.8329, 0.6646, 0.0007], ["Si", 0.8306, 0.1611, 0.0005], ["C", 0.1651, 0.6642, 0.0128], ["C", 0.3329, 0.9989, 0.0127], ["C", 0.1659, 0.1651, 0.013], ["C", 0.3341, 0.4983, 0.0122], ["C", 0.5, 0.8305, 0.0121], ["C", 0.4994, 0.3317, 0.0117], ["C", 0.6672, 0.6653, 0.0133], ["C", 0.8332, 0.9968, 0.0132], ["C", 0.667, 0.165, 0.0136], ["C", 0.8335, 0.4988, 0.0132], ["C", 0.0013, 0.8333, 0.0115], ["C", 0.9998, 0.3311, 0.0121], ["Si", 0.1662, 0.6663, 0.0513], ["Si", 0.3329, 0.9997, 0.0513], ["Si", 0.1662, 0.1662, 0.0514], ["Si", 0.3335, 0.4997, 0.0511], ["Si", 0.5, 0.8326, 0.0511], ["Si", 0.4996, 0.3329, 0.0511], ["Si", 0.6666, 0.6665, 0.0515], ["Si", 0.8333, 0.9992, 0.0515], ["Si", 0.6667, 0.1662, 0.0517], ["Si", 0.8335, 0.4998, 0.0516], ["Si", 0.0003, 0.8336, 0.0509], ["Si", 0.0, 0.3329, 0.0512], ["C", 0.1667, 0.5, 0.0642], ["C", 0.3333, 0.8333, 0.0642], ["C", 0.1667, 1.0, 0.0642], ["C", 0.3333, 0.3333, 0.0642], ["C", 0.5, 0.6667, 0.0642], ["C", 0.5, 0.1667, 0.0642], ["C", 0.6667, 0.5, 0.0642], ["C", 0.8333, 0.8333, 0.0642], ["C", 0.6667, 1.0, 0.0642], ["C", 0.8333, 0.3333, 0.0642], ["C", 0.0, 0.6667, 0.0642], ["C", 0.0, 0.1667, 0.0642], ["Si", 0.1667, 0.5, 0.1029], ["Si", 0.3333, 0.8333, 0.1029], ["Si", 0.1667, 1.0, 0.1029], ["Si", 0.3333, 0.3333, 0.1029], ["Si", 0.5, 0.6667, 0.1029], ["Si", 0.5, 0.1667, 0.1029], ["Si", 0.6667, 0.5, 0.1029], ["Si", 0.8333, 0.8333, 0.1029], ["Si", 0.6667, 1.0, 0.1029], ["Si", 0.8333, 0.3333, 0.1029], ["Si", 0.0, 0.6667, 0.1029], ["Si", 0.0, 0.1667, 0.1029], ["C", 0.1667, 0.6667, 0.1157], ["C", 0.3333, 0.0, 0.1157], ["C", 0.1667, 0.1667, 0.1157], ["C", 0.3333, 0.5, 0.1157], ["C", 0.5, 0.8333, 0.1157], ["C", 0.5, 0.3333, 0.1157], ["C", 0.6667, 0.6667, 0.1157], ["C", 0.8333, 0.0, 0.1157], ["C", 0.6667, 0.1667, 0.1157], ["C", 0.8333, 0.5, 0.1157], ["C", 0.0, 0.8333, 0.1157], ["C", 0.0, 0.3333, 0.1157], ["Si", 0.1667, 0.6667, 0.1543], ["Si", 0.3333, 0.0, 0.1543], ["Si", 0.1667, 0.1667, 0.1543], ["Si", 0.3333, 0.5, 0.1543], ["Si", 0.5, 0.8333, 0.1543], ["Si", 0.5, 0.3333, 0.1543], ["Si", 0.6667, 0.6667, 0.1543], ["Si", 0.8333, 0.0, 0.1543], ["Si", 0.6667, 0.1667, 0.1543], ["Si", 0.8333, 0.5, 0.1543], ["Si", 0.0, 0.8333, 0.1543], ["Si", 0.0, 0.3333, 0.1543], ["C", 1.0, 0.5, 0.167], ["C", 0.1667, 0.8333, 0.167], ["C", 0.0, 0.0, 0.167], ["C", 0.1667, 0.3333, 0.167], ["C", 0.3333, 0.6667, 0.167], ["C", 0.3333, 0.1667, 0.167], ["C", 0.5, 0.5, 0.167], ["C", 0.6667, 0.8333, 0.167], ["C", 0.5, 1.0, 0.167], ["C", 0.6667, 0.3333, 0.167], ["C", 0.8333, 0.6667, 0.167], ["C", 0.8333, 0.1667, 0.167], ["Si", 1.0, 0.5, 0.2057], ["Si", 0.1667, 0.8333, 0.2057], ["Si", 0.0, 0.0, 0.2057], ["Si", 0.1667, 0.3333, 0.2057], ["Si", 0.3333, 0.6667, 0.2057], ["Si", 0.3333, 0.1667, 0.2057], ["Si", 0.5, 0.5, 0.2057], ["Si", 0.6667, 0.8333, 0.2057], ["Si", 0.5, 1.0, 0.2057], ["Si", 0.6667, 0.3333, 0.2057], ["Si", 0.8333, 0.6667, 0.2057], ["Si", 0.8333, 0.1667, 0.2057], ["C", 0.1667, 0.6667, 0.2186], ["C", 0.3333, 0.0, 0.2186], ["C", 0.1667, 0.1667, 0.2186], ["C", 0.3333, 0.5, 0.2186], ["C", 0.5, 0.8333, 0.2186], ["C", 0.5, 0.3333, 0.2186], ["C", 0.6667, 0.6667, 0.2186], ["C", 0.8333, 0.0, 0.2186], ["C", 0.6667, 0.1667, 0.2186], ["C", 0.8333, 0.5, 0.2186], ["C", 0.0, 0.8333, 0.2186], ["C", 0.0, 0.3333, 0.2186], ["H", 0.1667, 0.6667, 0.2405], ["H", 0.3333, 0.0, 0.2405], ["H", 0.1667, 0.1667, 0.2405], ["H", 0.3333, 0.5, 0.2405], ["H", 0.5, 0.8333, 0.2405], ["H", 0.5, 0.3333, 0.2405], ["H", 0.6667, 0.6667, 0.2405], ["H", 0.8333, 0.0, 0.2405], ["H", 0.6667, 0.1667, 0.2405], ["H", 0.8333, 0.5, 0.2405], ["H", 0.0, 0.8333, 0.2405], ["H", 0.0, 0.3333, 0.2405], ["O", 0.2767, 0.3237, 0.9119], ["O", 0.8887, 0.9039, 0.8078], ["Hf", 0.9549, 0.585, 0.8744], ["Nb", 0.8486, 0.8375, 0.6206], ["O", 0.5304, 0.5898, 0.9081], ["Hf", 0.2532, 0.2404, 0.7853], ["O", 0.1698, 0.3175, 0.9662], ["O", 0.124, 0.0625, 0.8579], ["O", 0.4582, 0.7519, 0.8764], ["O", 0.7082, 0.4927, 0.9221], ["O", 0.3342, 0.1077, 0.7821], ["O", 0.789, 0.0839, 0.8163], ["O", 0.6067, 0.7338, 0.8], ["O", 0.8257, 0.1959, 0.5925], ["Nb", 0.863, 0.4315, 0.7746], ["O", 0.8202, 0.1438, 0.9676], ["O", 0.6553, 0.8151, 0.5942], ["O", 0.6734, 0.3452, 0.5914], ["O", 0.6534, 0.3053, 0.7622], ["O", 0.9584, 0.2495, 0.8541], ["O", 0.7882, 0.3984, 0.8653], ["Hf", 0.361, 0.0121, 0.9426], ["O", 0.1191, 0.237, 0.8132], ["Hf", 0.97, 0.1769, 0.736], ["Hf", 0.7938, 0.0007, 0.9392], ["O", 0.3001, 0.834, 0.9184], ["O", 0.8404, 0.0025, 0.755], ["O", 0.2106, 0.0501, 0.919], ["Hf", 0.7164, 0.939, 0.7873], ["O", 0.427, 0.4108, 0.7972], ["Nb", 0.1536, 0.1799, 0.9395], ["O", 0.3137, 0.1534, 0.966], ["O", 0.3888, 0.4575, 0.6411], ["O", 0.5005, 0.0048, 0.9676], ["O", 0.84, 0.6908, 0.5947], ["Nb", 0.5279, 0.1468, 0.7829], ["Nb", 0.7902, 0.7025, 0.821], ["O", 0.9259, 0.3982, 0.8109], ["O", 0.681, 0.827, 0.9662], ["O", 0.801, 0.2548, 0.9206], ["Nb", 0.3594, 0.2839, 0.6265], ["O", 0.6154, 0.0614, 0.8623], ["Hf", 0.1731, 0.6557, 0.9402], ["Hf", 0.765, 0.2381, 0.8422], ["O", 0.0918, 0.5403, 0.6399], ["O", 0.9777, 0.5936, 0.76], ["Nb", 0.0069, 0.0864, 0.6606], ["O", 0.5644, 0.9951, 0.7768], ["Hf", 0.991, 0.3395, 0.6194], ["O", 0.0619, 0.2738, 0.6505], ["O", 0.9838, 0.5601, 0.9164], ["O", 0.0172, 0.7928, 0.8903], ["Nb", 0.8196, 0.4045, 0.9376], ["Nb", 0.1709, 0.965, 0.8827], ["Hf", 0.4474, 0.5671, 0.8203], ["O", 0.2148, 0.1517, 0.6477], ["Nb", 0.2112, 0.6861, 0.6172], ["O", 0.6768, 0.7103, 0.6401], ["Hf", 0.4952, 0.6498, 0.6207], ["O", 0.9227, 0.6956, 0.8433], ["O", 0.8236, 0.6576, 0.9669], ["O", 0.7917, 0.2702, 0.6391], ["O", 0.3297, 0.1822, 0.5926], ["O", 0.2738, 0.566, 0.8082], ["O", 0.1804, 0.8179, 0.5944], ["O", 0.9884, 0.1236, 0.92], ["O", 0.1444, 0.3256, 0.5944], ["O", 0.9862, 0.8898, 0.6478], ["Hf", 0.6596, 0.7835, 0.8842], ["O", 0.6834, 0.3314, 0.9676], ["O", 0.7812, 0.8038, 0.9199], ["O", 0.4964, 0.0951, 0.9115], ["O", 0.3144, 0.9375, 0.867], ["O", 0.1605, 0.2415, 0.7512], ["O", 0.3136, 0.6536, 0.9665], ["O", 0.3046, 0.4577, 0.8555], ["O", 0.001, 0.017, 0.9655], ["O", 0.0285, 0.5125, 0.5921], ["O", 0.1818, 0.8297, 0.9655], ["O", 0.5228, 0.0292, 0.5943], ["Nb", 0.4803, 0.9478, 0.8876], ["Nb", 0.6364, 0.202, 0.6165], ["O", 0.3815, 0.7496, 0.6366], ["O", 0.8425, 0.0112, 0.6392], ["O", 0.6417, 0.9377, 0.9098], ["Nb", 0.339, 0.4995, 0.8938], ["Hf", 0.1114, 0.4331, 0.8315], ["Hf", 0.9571, 0.0717, 0.8378], ["O", 0.8201, 0.9205, 0.8627], ["O", 0.2255, 0.5476, 0.9126], ["O", 0.6265, 0.637, 0.8485], ["O", 0.6033, 0.2157, 0.8164], ["Nb", 0.6775, 0.6266, 0.9408], ["O", 0.1084, 0.5678, 0.8584], ["O", 0.9937, 0.4982, 0.9661], ["O", 0.4887, 0.495, 0.5933], ["O", 0.5091, 0.2429, 0.6371], ["O", 0.3277, 0.6458, 0.5912], ["O", 0.5213, 0.5179, 0.966], ["O", 0.9117, 0.3102, 0.7528], ["O", 0.978, 0.9863, 0.5936], ["O", 0.9708, 0.1043, 0.6978], ["O", 0.7686, 0.5646, 0.7974]]}, "definitions": "The barrier for holes is the channel's valence edge less the insulator's, and that for electrons is the insulator's conduction edge less the channel's. By our own rule, the glass's valence edge passes over one filled level for every 20 anions, which in oxides usually puts it 0.2 to 0.7 eV under the highest, and with nitrogen can put it further. Its conduction edge passes over up to as many empty levels that are spread over fewer than ten atoms.", "run_times": ["r²SCAN and HSE06 on the channel's crystal (8 atoms): 8 s on 16 vCPUs (Intel Xeon).", "melt, quench and vibrations of the glass with PET-MAD, 6 runs (104 atoms): 812 to 905 s each on 4 vCPUs (Intel Xeon).", "r²SCAN relaxation of the glass in the DFT code, 6 runs (104 atoms): 256 to 833 s each on 16 vCPUs (AMD EPYC, Intel Xeon).", "levels of the glass in the DFT code, once with HSE06 and twice with dielectric-dependent PBE0, 6 runs (104 atoms): 394 to 778 s each on 16 vCPUs (AMD EPYC, Intel Xeon).", "melt and quench of the insulator on the channel with PET-MAD, 10 runs (271 atoms): 576 to 1,947 s each on 16 vCPUs (AMD EPYC, Intel Xeon).", "r²SCAN relaxation of the stack in the DFT code, 10 runs (367 atoms): 253 to 1,104 s each on 16 vCPUs (AMD EPYC, Intel Xeon)."]}